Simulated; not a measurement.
{"formula": "Mg3ZnO4", "space_group": "Pmmm", "property": "Seebeck coefficient against doping and temperature", "of": {"carriers": "electrons"}, "method": {"name": "Boltzmann equation at a constant relaxation time, on r²SCAN's bands with spin–orbit coupling", "program": "The DFT code and BoltzTraP2 26.3.1", "known_error": "In our only tests with gaps over 1 eV in r²SCAN, on three oxides and TiCoSb, whose gaps reach 2.2 eV, it fell short of all 14 measured coefficients, typically by a third."}, "notes": ["BoltzTraP2 interpolated the bands from 387 k-points that symmetry leaves distinct, and misses further points near the edges by about 1 meV.", "Each mass is that of one parabolic band with as many electrons and the same conductivity or Seebeck coefficient.", "The values without an axis are for grains of all orientations side by side.", "While one sign of carrier conducts, the coefficient depends on how the relaxation time changes with energy, and not on its length. The second set of values has scattering in proportion to the density of states, which in doped crystals missed measurements by more, nearly always falling short, and sometimes had the wrong sign.", "The highest power factor is sought among the dopings of 10¹⁷ to 10²¹ per cm³ that give the coefficient the carriers' own sign, and leave the Fermi level within 0.5 eV of the gap.", "Doping only moves the Fermi level in the static crystal's bands, which is crude at 10²¹ per cm³. Phonon drag and polarons are left out, and whether the crystal can be so doped or so heated isn't calculated.", "The remaining notes are on the crystal's structure and ground state.", "The gap in r²SCAN is typically 20 to 30% too narrow, by our tests."], "caution": "Some of these results are doubtful; see the notes after them.", "structure": {"cell": {"a": 2.988, "b": 4.219, "c": 5.968}, "sites": [["Mg", "1a", 0, 0, 0], ["Mg", "2t", 0.5, 0.5, 0.2501], ["Zn", "1c", 0, 0, 0.5], ["O", "1e", 0, 0.5, 0], ["O", "1g", 0, 0.5, 0.5], ["O", "2s", 0.5, 0, 0.2447]], "relaxed_in": "r²SCAN", "starting_structure": "a calculated one from the Alexandria database"}, "values": {"net_doping_per_cm3": [1e+18, 1e+19, 1e+20, 1e+21], "seebeck_coefficient_microvolt_per_K": {"300 K": [-354, -169, -48, null], "600 K": [-444, -251, -92, null], "900 K": [-498, -302, -128, null]}, "seebeck_coefficient_with_scattering_by_density_of_states_microvolt_per_K": {"300 K": [-305, -129, -28, null], "600 K": [-395, -204, -59, null], "900 K": [-447, -253, -87, null]}, "seebeck_coefficient_by_axis_microvolt_per_K": {"a": {"300 K": [-354, -169, -48, null], "600 K": [-444, -251, -92, null], "900 K": [-498, -302, -128, null]}, "b": {"300 K": [-354, -169, -48, null], "600 K": [-445, -251, -92, null], "900 K": [-499, -303, -129, null]}, "c": {"300 K": [-354, -169, -48, null], "600 K": [-444, -250, -91, null], "900 K": [-497, -302, -128, null]}}, "conductivity_over_relaxation_time_1e18_per_ohm_m_s": {"300 K": [0.082, 0.81, 7.6, null], "600 K": [0.079, 0.79, 7.4, null], "900 K": [0.077, 0.77, 7.3, null]}, "conductivity_over_relaxation_time_by_axis_1e18_per_ohm_m_s": {"a": {"300 K": [0.081, 0.8, 7.5, null], "600 K": [0.079, 0.78, 7.4, null], "900 K": [0.076, 0.76, 7.2, null]}, "b": {"300 K": [0.081, 0.8, 7.5, null], "600 K": [0.079, 0.78, 7.4, null], "900 K": [0.077, 0.76, 7.3, null]}, "c": {"300 K": [0.083, 0.83, 7.7, null], "600 K": [0.081, 0.8, 7.5, null], "900 K": [0.078, 0.78, 7.4, null]}}, "fermi_level_above_the_conduction_band_bottom_eV": {"300 K": [-0.04, 0.04, 0.22, null], "600 K": [-0.14, -0.01, 0.21, null], "900 K": [-0.25, -0.07, 0.19, null]}, "conductivity_mass_in_electron_masses": {"300 K": [0.34, 0.35, 0.37, null], "600 K": [0.36, 0.36, 0.38, null], "900 K": [0.37, 0.37, 0.39, null]}, "seebeck_mass_in_electron_masses": {"300 K": [0.34, 0.34, 0.35, null], "600 K": [0.34, 0.34, 0.35, null], "900 K": [0.35, 0.35, 0.35, null]}, "highest_power_factor_over_relaxation_time_1e10_W_per_m_K2_s": {"300 K": 2.4, "600 K": 6.7, "900 K": 12}, "doping_at_that_power_factor_per_cm3": {"300 K": 2e+19, "600 K": 5e+19, "900 K": 9e+19}, "seebeck_coefficient_at_that_power_factor_microvolt_per_K": {"300 K": -130, "600 K": -132, "900 K": -136}, "gap_of_these_bands_eV": 3.76}, "ground_state": {"method": "r²SCAN", "program": "dft", "energy_above_hull_meV_per_atom": 23, "magnetic_order": "none"}, "notes_on_the_results": {"notes": ["The bands have a gap of 3.76 eV, against a gap of 3.76 eV without spin–orbit coupling.", "Within 0.3 eV of their bottom, the conduction bands have minima at Γ (one valley).", "A null Seebeck coefficient at one doping is where the Fermi level would lie over 0.5 eV beyond the gap, which wasn't calculated."]}, "run_times": {"this_property": ["r²SCAN+SOC single point with band energies, 3 runs (8 atoms, 120 k-points): from 6 s (bands at 71 k-points) to 12 s (bands at 260 k-points) on 16 vCPUs (AMD EPYC), summing to 30 s.", "BoltzTraP2, band interpolation and Boltzmann transport (8 atoms, 5 bands, 387 irreducible k-points): 10 s on 4 vCPUs (AMD EPYC).", "BoltzTraP2, band interpolation and search for valleys (8 atoms, 5 bands, 387 irreducible k-points): 7 s on 4 vCPUs (AMD EPYC).", "Together these used 9.1 vCPU-minutes."]}}